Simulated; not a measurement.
{"property": "how strain changes a hop's barrier", "host": "wurtzite AlN", "formula": "AlN", "defect": "an interstitial Mn", "symbol": "Mn_i", "method": "Plane-wave PAW DFT, in a supercell of 160 sites with one k-point away from Γ, Gaussian smearing of 0.01 eV and no symmetry, at 0 K and without vibrations, dispersion or spin–orbit coupling. The starts are the lowest form and the highest saddle of the lowest path for long-range travel that a search with elastic bands had found in r²SCAN, without strain and with an older build. r²SCAN relaxed the atoms to 0.005 eV/Å without strain, and to 0.01 at each strain of the series. The saddle, to twice those forces, came from a minimum-mode search that tested its curvature and order once but not its ends, and was mostly followed by relaxations across that mode and our own Newton steps along it. HSE06 and PBEsol each moved the atoms again, without strain. Each method has its own lattice and elastic constants, and its cutoff's middle is 570 eV in r²SCAN, 510 eV in HSE06 and 510 eV in PBEsol. Each relaxed cell was searched for lower electronic states, with an open shell's net spin held. A strained one starts from the unstrained structure and magnetic order, so another form may come lower under strain. Dipoles come from the stress less the perfect supercell's, averaged over the defect's own symmetry. Charged formation energies have Kumagai and Oba's correction, with r²SCAN's static permittivity and its slope in the strain. Their dipoles take the band edge's own slope, in place of the program's estimated offset. A barrier is a plain difference of energies.", "known_error": "This kind missed its check against measurements. The main methods missed five measured migration volumes, all small, by 93% of their mean size on average. Only one was in a host with a gap, germanium, where r²SCAN has the right sign but over twice the size. No saddle's anisotropy was checked. A migration volume can depend on the supercell's size, mostly in oxides and Ge. In r²SCAN a larger supercell changed 13 of 77 migration volumes by over 10% and 0.5 Å³, with a median of 19% among those. Ten of them were among the 32 in oxides, and two among the five in Ge.", "definitions": "Strain and stress are positive in tension. The conventional cell's a lies along x and its b in the plane of x and y, and tensors are listed as xx, yy, zz, yz, xz and xy. The elastic dipole is minus the formation energy's slope in the strain, with the atoms' chemical potentials fixed. The relaxation volume is that energy's slope in the pressure, where 1 Å³ is 6.24 meV/GPa. It's the crystal's change of volume at a fixed number of sites. An atom's listed neighbours are only its nearest, and may leave out bonds that are over about a tenth longer. A charged defect's values depend on where its electrons go, and have the Fermi level tied to the valence band's top unless they name the conduction band. Where a strain splits either edge, dipoles and slopes take its mean. The barrier is the saddle's energy over the lowest form's, which needn't lie beside it, and leaves out the defect's formation. The migration dipole is the saddle's less the mean over the lowest form's orientations, and a positive migration volume means that pressure raises the barrier. Under biaxial strain the crystal is a film on the named plane with a free face, and under uniaxial stress a bar along the named direction with free sides, both by linear elasticity. Slopes are for the printed orientation under each equivalent plane or direction. The series takes at each sign the one that lowers the energy most, as if the defect could turn, and does so for the form and the saddle separately, so it gives the easiest copy of this hop, which needn't be enough for long-range travel. The barrier's slopes hold only while a strain splits the lowest form's orientations by less than kT.", "notes": ["This charge needn't be the stable one at a given Fermi level.", "The series changes the barrier by more than the margin at which the search met another form. No such rival was strained, so at the larger strains this needn't be the barrier to travel.", "Without strain, one such path runs only within one plane, or any equivalent one, and the search found none as low that spreads further.", "All the methods share a supercell and k-point that needn't have the host's symmetry. Where an unpaired electron has nearly equal orbitals to choose from, that can pick one or turn the dipole."], "host_crystal": {"space_group": "P6_3mc", "a_b_c_Å": {"r²SCAN": [3.107, 3.107, 4.979], "HSE06": [3.105, 3.105, 4.968], "PBEsol": [3.113, 3.113, 4.982]}, "volume_per_atom_Å3": {"r²SCAN": 10.41, "HSE06": 10.37, "PBEsol": 10.45}, "bulk_modulus_GPa": {"r²SCAN": 210, "HSE06": 212, "PBEsol": 200}, "elastic_constants_in_r²SCAN_GPa": {"C11": 407, "C12": 137, "C13": 105, "C33": 383, "C44": 123, "C66": 135}, "band_gap_eV": {"r²SCAN": 4.91, "HSE06": 5.62, "PBEsol": 4.11}, "gap_under_pressure_meV_per_GPa": {"r²SCAN": 42.1, "HSE06": 43.7, "PBEsol": 41.2}}, "lowest_form": {"charge": 2, "net_spin_μB": 5, "structure_in_r²SCAN": {"point_group_within_0.04_Å": "m", "in_words": "One Mn lies between the sites, with 1 N at 1.90 Å, 4 N at 2.20 to 2.24 Å and 5 Al at 2.38 to 2.47 Å. One Al lies between the sites, with 4 N at 1.79 to 1.99 Å, 1 Mn at 2.38 Å and 3 Al at 2.51 to 2.58 Å. A site of Al, which in the perfect crystal has 4 neighbours at a mean 1.89 Å, is empty, with 3 N at 1.92 to 2.04 Å and 1 N at 2.23 Å from its middle. The host's other largest moves are N by 0.33 Å. The largest moments, in μB, are 4.02 on Mn and 0.16 on N.", "nearest_atoms_Å": ["Al 0.47 -0.27 -0.93", "Mn -0.82 0.48 0.92", "N 2.00 -1.16 -0.70", "N -1.22 -1.07 -0.65", "N 0.32 1.60 -0.65", "N 0.35 -0.20 2.24", "N 0.38 -0.22 -2.92", "N -1.16 2.44 1.86", "N -2.69 -0.21 1.86", "Al -1.25 2.63 -0.11", "Al -2.90 -0.23 -0.11", "Al 0.45 1.65 2.68", "Al -1.20 -1.22 2.68", "Al 2.07 -1.20 -2.62", "Al 0.35 1.71 -2.59", "Al -1.30 -1.16 -2.59"]}, "Bader_charges_and_volumes_in_r²SCAN": "Mn +1.09 e and 9.2 Å³; Al +2.48 e and 3.6 Å³; the perfect host's Al +2.50 e and 3.7 Å³; the perfect host's N -2.50 e and 17.1 Å³", "elastic_dipole_eV": {"r²SCAN": [11.9, 10.8, 30.0, -1.1, 1.9, -1.0], "HSE06": [11.7, 10.7, 29.5, -1.1, 1.8, -0.9], "PBEsol": [11.0, 9.7, 27.8, -1.1, 2.0, -1.1]}, "relaxation_volume_Å3": {"r²SCAN": 14.0, "HSE06": 13.7, "PBEsol": 13.6}, "relaxation_volume_with_the_Fermi_level_at_the_conduction_band_Å3": {"r²SCAN": 27.5, "HSE06": 27.7, "PBEsol": 26.8}}, "saddle": {"charge": 2, "net_spin_μB": 5, "structure_in_r²SCAN": {"point_group_within_0.04_Å": "m", "in_words": "One Mn lies between the sites, with 2 N at 1.81 to 1.96 Å and 2 Al at 2.23 to 2.33 Å. One Al lies between the sites, with 4 N at 1.82 to 1.98 Å, 1 Mn at 2.23 Å and 3 Al at 2.44 to 2.55 Å. A site of Al, which in the perfect crystal has 4 neighbours at a mean 1.89 Å, is empty, with 3 N at 1.96 to 1.97 Å and 1 N at 2.53 Å from its middle. The host's other largest moves are N by 0.63 Å and Al by 0.39 Å. The largest moments, in μB, are 4.08 on Mn and 0.13 on N.", "nearest_atoms_Å": ["Al 0.00 0.33 -1.09", "Mn 0.00 -0.53 0.97", "N 0.00 0.17 2.65", "N 1.58 1.11 -0.62", "N -1.58 1.11 -0.62", "N 0.00 0.23 -2.93", "N 0.00 -1.60 -0.66", "Al 0.00 -1.77 2.95", "Al 1.73 1.19 -2.57", "Al -1.73 1.19 -2.57", "Al 0.00 -1.73 -2.58"]}, "Bader_charges_and_volumes_in_r²SCAN": "Mn +1.03 e and 11.2 Å³; Al +2.47 e and 3.3 Å³", "elastic_dipole_eV": {"r²SCAN": [9.9, 10.2, 40.3, 0.0, 0.0, 0.0], "HSE06": [9.5, 9.6, 39.7, 0.3, 0.0, 0.0], "PBEsol": [8.8, 9.5, 38.1, 0.1, 0.0, 0.0]}, "relaxation_volume_Å3": {"r²SCAN": 16.4, "HSE06": 15.8, "PBEsol": 16.1}, "relaxation_volume_with_the_Fermi_level_at_the_conduction_band_Å3": {"r²SCAN": 29.9, "HSE06": 29.8, "PBEsol": 29.3}}, "hop": {"largest_moves_between_its_ends": "Mn by (2.4, 0.0, 0.0) Å", "barrier_eV": {"r²SCAN": 1.26, "HSE06": 1.31, "PBEsol": 1.18}, "migration_dipole_eV": {"r²SCAN": [-1.5, -1.1, 10.3, 0.0, 0.0, 0.0], "HSE06": [-1.7, -1.6, 10.1, 0.3, 0.0, 0.0], "PBEsol": [-1.6, -0.9, 10.3, 0.1, 0.0, 0.0]}, "migration_volume_Å3": {"r²SCAN": 2.3, "HSE06": 2.1, "PBEsol": 2.5}, "slopes_of_the_barrier": {"meV_per_%_of_biaxial_strain": {"(0 0 1)": {"r²SCAN": 83, "HSE06": 92, "PBEsol": 87}}, "meV_per_%_of_strain_under_uniaxial_stress": {"[1 0 0]": {"r²SCAN": 32, "HSE06": 33, "PBEsol": 35}, "[1 1 0], [0 1 0]": {"r²SCAN": 28, "HSE06": 32, "PBEsol": 28}}}, "classical_rates_with_an_assumed_prefactor_of_1e13_per_s": {"at_400_°C": {"log10_of_hops_per_s": {"r²SCAN": 3.6, "HSE06": 3.2, "PBEsol": 4.2}, "factor_at_1_GPa_of_pressure": {"r²SCAN": 0.78, "HSE06": 0.8, "PBEsol": 0.76}, "range_of_the_methods_in_decades": 1.0}, "at_1000_°C": {"log10_of_hops_per_s": {"r²SCAN": 8.0, "HSE06": 7.8, "PBEsol": 8.3}, "factor_at_1_GPa_of_pressure": {"r²SCAN": 0.88, "HSE06": 0.89, "PBEsol": 0.87}, "range_of_the_methods_in_decades": 0.5}}}, "agreement_of_the_methods": "Each of the defect's volumes and slopes has 3 methods. Of the 8 that aren't close to zero, they agree on every sign, and their range is a median 7% of the largest size.", "series_in_r²SCAN": {"hydrostatic_pressure": {"volume_change_%": [-1.5, 0.0, 1.5], "pressure_GPa": [3.24, 0.0, -3.05], "lowest_form": {"mean_distance_from_Mn_to_its_1_nearest_N_Å": [1.897, 1.902, 1.908]}, "saddle": {"mean_distance_from_Mn_to_its_2_nearest_N_Å": [1.882, 1.884, 1.886]}, "barrier_eV": [1.304, 1.26, 1.213]}, "biaxial_strain_on_(0 0 1)": {"strain_%": [-2.0, -1.0, 0.0, 1.0, 2.0], "stress_GPa": [-10.58, -5.08, 0.0, 4.68, 8.97], "volume_change_per_unit_strain": 1.45, "lowest_form": {"mean_distance_from_Mn_to_its_1_nearest_N_Å": [1.879, 1.891, 1.902, 1.914, 1.927]}, "saddle": {"mean_distance_from_Mn_to_its_2_nearest_N_Å": [1.882, 1.883, 1.884, 1.885, 1.886]}, "barrier_eV": [1.078, 1.172, 1.26, 1.337, 1.404]}, "uniaxial_stress_along_[1 0 0]_unless_another_is_named": {"strain_%": [-1.0, 0.0, 1.0], "stress_GPa": [-3.56, 0.0, 3.39], "volume_change_per_unit_strain": 0.52, "lowest_form": {"direction": ["[1 1 0]", null, "[1 0 0]"], "mean_distance_from_Mn_to_its_1_nearest_N_Å": [1.9, 1.902, 1.907]}, "saddle": {"direction": ["[1 0 0]", null, "[1 1 0]"], "mean_distance_from_Mn_to_its_2_nearest_N_Å": [1.882, 1.884, 1.884]}, "barrier_eV": [1.242, 1.26, 1.294]}}, "run_times": ["r²SCAN relaxation and search for lower states of the perfect supercell, in the DFT code (160 atoms): 79 s on 8 vCPUs (AMD EPYC).", "r²SCAN relaxation and search for lower states, in the DFT code (161 atoms): 202 s on 8 vCPUs (Intel Xeon).", "r²SCAN relaxations and searches for lower states under strain of the perfect supercell, in the DFT code, 4 runs (160 atoms): 119 to 241 s each on 8 vCPUs (AMD EPYC).", "r²SCAN relaxations and searches for lower states under strain, in the DFT code (161 atoms): 1,882 s on 8 vCPUs (Intel Xeon).", "r²SCAN saddle search and search for lower states, in the DFT code (161 atoms): 1,523 s on 8 vCPUs (Intel Xeon).", "r²SCAN saddle searches and searches for lower states under strain, in the DFT code (161 atoms): 1,980 s on 8 vCPUs (Intel Xeon).", "HSE06 relaxation and search for lower states of the perfect supercell, in the DFT code (160 atoms): 27 s on one H200.", "HSE06 relaxation and search for lower states, in the DFT code (161 atoms): 30 s on one H200.", "HSE06 saddle search and search for lower states, in the DFT code (161 atoms): 22 s on one H200.", "PBEsol relaxation and search for lower states of the perfect supercell, in the DFT code (160 atoms): 36 s on 8 vCPUs (AMD EPYC).", "PBEsol relaxation and search for lower states, in the DFT code (161 atoms): 228 s on 8 vCPUs (Intel Xeon).", "PBEsol saddle search and search for lower states, in the DFT code (161 atoms): 138 s on 8 vCPUs (Intel Xeon)."]}